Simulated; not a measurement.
{"formula": "ScNi2Si2", "space_group": "P4/nmm", "property": "electric field gradients and quadrupole couplings", "method": {"name": "r²SCAN", "program": "our DFT code", "known_error": "In our tests on 74 crystals, 83 quadrupole couplings of various elements lay typically 10% from the measured ones, and within 25% four times in five, though small ones can be far off."}, "notes": ["The gradients are for atoms at rest. Vzz is the tensor's principal value of largest size. A coupling is the size of eQVzz/h, for the isotope's tabulated quadrupole moment Q (Stone, IAEA, INDC(NDS)-0833, 2021). A site's number counts its element's sites in the structure's order."], "caution": "Some of these results are doubtful; see the notes after them.", "values": {"sites": {"Sc": {"Vzz_1e21_V_per_m2": 1.81, "asymmetry": 0.0, "Vzz_axis": "along c", "isotope": "45Sc", "quadrupole_coupling_size_MHz": 9.63, "highest_NQR_line_MHz": 2.06}, "Ni1": {"Vzz_1e21_V_per_m2": -0.49, "asymmetry": 0.0, "isotope": "61Ni", "quadrupole_coupling_size_MHz": 1.9, "highest_NQR_line_MHz": 0.952}, "Ni2": {"Vzz_1e21_V_per_m2": 0.42, "asymmetry": 0.0, "isotope": "61Ni", "quadrupole_coupling_size_MHz": 1.65, "highest_NQR_line_MHz": 0.824}, "Si1": {"Vzz_1e21_V_per_m2": -2.45, "asymmetry": 0.0}, "Si2": {"Vzz_1e21_V_per_m2": -0.64, "asymmetry": 0.0}}}, "structure": {"origin_choice": 2, "cell": {"a": 3.786, "c": 9.49}, "sites": [["Sc", "2c", 0.25, 0.25, 0.25], ["Ni", "2a", 0.75, 0.25, 0], ["Ni", "2c", 0.25, 0.25, 0.6316], ["Si", "2b", 0.75, 0.25, 0.5], ["Si", "2c", 0.25, 0.25, 0.866]], "relaxed_in": "r²SCAN", "starting_structure": "a calculated one from the Alexandria database"}, "ground_state": {"method": "r²SCAN", "program": "our DFT code", "energy_above_hull_meV_per_atom": 0, "magnetic_order": "none"}, "notes_on_the_results": {"notes": ["The gradient at Ni1 and Ni2 is less sure than the known error says. In our repeats of gradients over 0.3 × 10²¹ V/m² that passed our other checks, our DFT code's and VASP's sizes differed by over a quarter at 17 of 48 sites of Ni and 12 of 44 of Ir, against 4% of all others.", "At Ni1, Ni2, Si1 and Si2, a coarser mesh of k-points may change the gradient by up to a quarter, or by 0.04 × 10²¹ V/m² where it is small."]}, "run_times": {"this_property": ["Our DFT code, r²SCAN single point with electric field gradients (10 atoms, 2,700 k-points): 18 s on 16 vCPUs (AMD EPYC).", "Our DFT code, r²SCAN single point with electric field gradients (10 atoms, 1,352 k-points): 34 s on 4 vCPUs (AMD EPYC).", "Together these used 7.1 vCPU-minutes."]}}